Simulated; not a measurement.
{"formula": "CaAl4O7", "space_group": "Pmn2_1", "property": "Pockels effect", "method": {"name": "r²SCAN perturbation theory for χ⁽²⁾, the Raman tensors, the Born charges and the vibrations at Γ, in a clamped cell at 0 K and at low optical frequency", "program": "The DFT code, with our own scripts for combining those by Veithen, Gonze and Ghosez's formula", "known_error": "In our tests on ten bulk crystals with gaps over 1.5 eV in r²SCAN, a main entry was typically 16% from the measured one and 0.6 to 1.3 times it, but three or four times off against films of AlN and GaN, and other entries were rougher."}, "notes": ["r is in Voigt's notation, with x, y and z along a, b and c. Symmetry gives the entries that aren't listed, and all change sign in the inverted crystal.", "Each largest value is over all polarisations of the light and directions of the field. The field's sense, which isn't given, is the one that makes r positive, and its parts' signs follow that.", "A field E changes the refractive index n by −n³rE/2.", "The remaining notes are on the crystal's structure and ground state.", "The gap in r²SCAN is typically 20 to 30% too narrow, by our tests."], "caution": "The crystal's structure or ground state is in some doubt; see the notes after the results.", "values": {"largest_r_pm_per_V": 4.51, "largest_n3r_pm_per_V": 18.8, "largest_n3r_over_the_permittivity_along_the_field_pm_per_V": 2.95, "of_the_largest_r": {"light_polarised": "along c", "field": "along c", "electrons_part_pm_per_V": 0.69, "ions_part_pm_per_V": 3.82, "clamped_permittivity_along_the_field": 6.38, "vibrations_that_give_most": [{"frequency_cm-1": 153, "part_pm_per_V": 2.1, "kinetic_energy": "53% on Ca, 30% on O and 17% on Al"}, {"frequency_cm-1": 92, "part_pm_per_V": 0.47, "kinetic_energy": "74% on Ca and 17% on O"}]}, "r_pm_per_V": {"r33": 4.51, "r51": 1.2, "r23": 0.8, "r13": 0.59, "r42": -0.12}, "electrons_parts_pm_per_V": {"r33": 0.69, "r51": -0.04, "r23": -0.11, "r13": -0.04, "r42": -0.11}, "ions_parts_pm_per_V": {"r33": 3.82, "r51": 1.24, "r23": 0.91, "r13": 0.63, "r42": -0.01}, "refractive_indices_for_light_polarised": {"along a": 1.616, "along b": 1.63, "along c": 1.609}}, "measured": ["Measured on CaAl4O7 (C2/c): refractive index 1.64 (single crystal, approximate, 0.4% Nd)."], "structure": {"cell": {"a": 12.684, "b": 5.12, "c": 4.906}, "sites": [["Ca", "2a", 0, 0.1583, 0], ["Al", "4b", 0.1191, 0.6723, 0.3609], ["Al", "4b", 0.2487, 0.1747, 0.3476], ["O", "2a", 0, 0.7952, 0.2428], ["O", "4b", 0.1323, 0.3427, 0.2716], ["O", "4b", 0.1339, 0.7286, 0.706], ["O", "4b", 0.2233, 0.8588, 0.2026]], "relaxed_in": "r²SCAN", "starting_structure": "a calculated one from the Alexandria database"}, "ground_state": {"method": "r²SCAN", "program": "dft", "energy_above_hull_meV_per_atom": 113, "magnetic_order": "none"}, "notes_on_the_results": {"notes": ["The electrons' response keeps r²SCAN's own gap, which is about 4.6 eV on its k-mesh, though a mesh can miss the band edges. The cell is clamped, as above its acoustic resonances, so the part that a piezoelectric strain adds is left out.", "The product n³r is largest for about the same light and field as r.", "The ratio of n³r to the clamped permittivity along the field is largest for about the same light and field as r.", "The remaining notes are on the crystal's structure and ground state.", "In a separate calculation of its elastic constants at 0 K, a strain lowered the structure's energy, so it came out mechanically unstable. These values are for it undistorted.", "Another structure of this formula, a measured one (COD 3500014) in space group C2/c, lies 110 meV per atom below the crystal."]}, "run_times": {"this_property": ["r²SCAN DFPT Raman tensors and χ⁽²⁾ with their ground state (24 atoms, 24 k-points, 50-point k-mesh for the density and further k-points of its own for the field's response): 41 s on 16 vCPUs (AMD EPYC).", "r²SCAN DFPT Γ-point phonons, permittivity and Born charges with their ground state (24 atoms, 32 k-points, further k-points of its own for the field's response): 72 s on 16 vCPUs (Intel Xeon).", "Together these used 30 vCPU-minutes."]}}